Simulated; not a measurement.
{"material": "amorphous SiO₂/largely crystalline HfO₂ with an oxide layer of 75% Dy and 25% Sc", "family": "dipole layers between amorphous silica and largely crystalline hafnia", "design": {"dopant": "Sc", "codopant": "Dy", "share": 75}, "added_cations_1e14_per_cm2": {"Dy": 5.44, "Sc": 1.81}, "method": "Learned potentials made this structure. NEP89 quenched the two films, and PET-MAD relaxed them, and then, with every mass set to 25 u, melted the middle of the stack at 5000 K, held it at 3200 K for 4.5 ps, cooled it to 1400 K in 9 ps and then to 100 K, and relaxed it. r²SCAN in our DFT code at 500 eV (PAW, Γ point, dipole correction) then relaxed it for up to 12 steps, towards 0.12 eV/Å. Atoms tagged 0 stayed where the potentials put them, and those tagged 2 moved as one body. The undoped stacks' and crystalline oxides' values were calculated beforehand in our DFT code, with the same PAW files. A threshold shift is the vacuum step of a blank, which is the same stack with a layer of HfO₂, less this stack's. The learned potential is poor for open 4f shells, so it melted Y in place of Dy, and only the DFT relaxation tells the two apart. There Dy is trivalent, with its 4f electrons held in the core, so their levels are left out of the gap.", "check_against_measurements": "This method missed its check: for six elements, differences between mean shifts were 0.32 V off, where 0.25 was allowed and predicting no change gives 0.44. That supports a large change's direction, and not its size. The other quantities are unchecked. Measured with Dy alone, in other stacks: about −0.25 V from a 1 nm cap, of which an unknown share reached the interface (Van Elshocht et al., Journal of Vacuum Science and Technology B 27, 209, 2009). Measured with Sc alone, in other stacks: −0.05 V for a whole film of its oxide, with fixed charge taken out (Adachi et al., ECS Transactions 11(4), 157, 2007).", "limits": "There is no silicon channel, gate metal or fixed charge, and the layer was put at the interface by hand. The potentials have no explicit long-range electrostatics. PET-MAD's energies favour large dipoles more than r²SCAN's do, so it probably exaggerates differences between layers. The slab's free faces can set its gap. The melt's height is fixed by an assumed volume for each oxide, which the added thickness mostly repeats.", "note": "This is one small glass. Its step scatters from glass to glass by 0.6 to 1.2 V, depending on the layer, so only the mean of many is a prediction. A state's shares are as our DFT code divides it among the atoms, and another division would give other shares.", "caution": "Some of these results are doubtful; see the notes after them.", "zero_of_the_shifts": "The blank only adds HfO₂ to HfO₂, which should shift nothing, yet its vacuum step lies 0.26 ± 0.05 V from that of the stack with no layer, for an unknown cause. So the zero of these shifts is unsure by about that much, and those from the blank were mostly more negative than the measured ones.", "threshold_shift_of_all_cells_V": {"mean": -0.432, "standard_error": 0.078, "cells": 127, "mean_from_the_stack_with_no_layer": -0.169}, "r2SCAN": {"vacuum_step_hafnia_less_silica_eV": -0.943, "slab_gap_eV": 4.325, "highest_filled_state_shares": {"O": 0.95, "Si": 0.0, "Hf": 0.05, "Dy": 0.0, "Sc": 0.0}, "lowest_empty_state_shares": {"O": 0.41, "Si": 0.01, "Hf": 0.35, "Dy": 0.05, "Sc": 0.19}, "threshold_shift_V": -0.65, "largest_force_left_eV_per_angstrom": 0.21, "dopants": {"Dy": {"effective_coordination_number": 4.85, "oxygen_bond_angstrom": 2.243, "share_of_its_oxygens_on_Si": 0.5, "share_of_its_oxygens_on_Hf": 0.45}, "Sc": {"effective_coordination_number": 4.81, "oxygen_bond_angstrom": 2.083, "share_of_its_oxygens_on_Si": 0.3, "share_of_its_oxygens_on_Hf": 0.7}}, "Si_O_Si_bridges": 41, "oxygens_on_one_Si": 14, "O_O_bonds": 0}, "structure_from_the_learned_potentials": {"cell_angstrom": [10.5, 10.5, 29.0], "elements": "O O O Si O O Si O O Si Si Si O O Si Si O Si O Si O Si Si Si O O Si O Si O O O Si Si O O Si O O Si O O Si O O O O O O O O O O Si O Si Si O O Si O O O O O O O O Si O O O O O O O Hf Hf Hf Hf Hf Hf O Hf O Hf O O O O Hf O Hf O O O Hf O O Hf O O O O O O Hf Hf O O O O Hf Hf O O O O O O O O O O Hf O O O O O Hf Hf Hf Hf O Hf O Hf O O O O O Hf Dy Sc Dy O Dy O O Dy Dy O O O O O O Sc Dy O O O", "tags": "10010000100000111011110111110010001010000100001011110011000110000111010121122221211111121222112222112211111121212121211121222121221122221212122111111111111111111111", "positions_angstrom": [[9.432, 1.013, 10.998], [1.394, 6.51, 7.539], [8.62, 4.161, 5.282], [1.181, 6.993, 11.112], [8.257, 10.079, 8.822], [5.277, 7.773, 5.754], [3.845, 8.242, 6.322], [9.301, 0.424, 6.72], [5.164, 8.426, 10.14], [4.896, 7.31, 9.032], [1.675, 0.043, 8.908], [8.517, 4.153, 8.41], [9.757, 8.275, 7.453], [2.667, 0.768, 7.87], [8.468, 10.355, 10.453], [6.533, 1.839, 11.324], [3.28, 10.095, 12.8], [6.628, 7.547, 6.608], [4.318, 5.963, 9.743], [2.06, 9.749, 11.804], [3.877, 2.229, 9.902], [1.242, 9.602, 16.281], [4.367, 3.67, 6.324], [2.552, 7.003, 15.368], [8.958, 8.969, 11.191], [2.145, 5.713, 11.262], [8.335, 4.304, 11.628], [0.107, 7.207, 12.341], [2.022, 5.938, 6.157], [6.277, 7.185, 8.174], [6.976, 0.253, 11.175], [3.202, 4.806, 6.19], [3.911, 0.792, 6.86], [8.727, 9.536, 7.371], [6.421, 2.431, 9.804], [3.847, 7.892, 7.926], [9.858, 8.694, 12.526], [3.892, 2.138, 5.902], [4.679, 3.568, 7.914], [0.535, 7.675, 8.26], [0.061, 2.708, 6.451], [7.564, 2.866, 12.01], [7.195, 4.681, 5.952], [7.486, 8.92, 6.54], [1.434, 8.998, 8.504], [0.747, 5.16, 5.44], [4.634, 4.533, 18.132], [3.81, 9.864, 6.079], [0.299, 7.072, 9.761], [5.075, 1.764, 12.12], [1.94, 5.784, 14.505], [2.339, 2.178, 12.193], [7.202, 4.192, 7.49], [10.064, 4.243, 6.101], [7.67, 5.405, 12.61], [3.801, 5.656, 11.259], [5.148, 2.332, 8.842], [7.341, 6.294, 5.891], [0.371, 0.977, 8.706], [3.726, 2.579, 11.478], [2.091, 0.135, 10.46], [2.702, 7.331, 5.567], [9.688, 4.899, 7.553], [8.979, 2.593, 8.526], [5.714, 4.137, 5.474], [2.246, 8.224, 11.297], [4.146, 4.139, 11.704], [8.329, 4.621, 9.991], [9.943, 1.676, 7.575], [4.563, 6.636, 12.307], [5.21, 1.019, 7.856], [0.6, 9.879, 12.555], [10.041, 0.786, 23.718], [3.114, 6.215, 16.69], [10.019, 4.2, 20.022], [1.292, 3.179, 21.702], [3.044, 4.596, 22.183], [1.292, 1.933, 23.29], [8.298, 7.178, 23.293], [3.058, 5.931, 18.702], [6.544, 4.597, 22.183], [8.199, 3.151, 19.359], [9.819, 3.408, 17.788], [8.382, 9.663, 19.045], [6.715, 7.112, 15.997], [2.943, 0.637, 18.134], [1.976, 4.205, 17.728], [8.303, 8.427, 21.711], [6.518, 4.167, 20.153], [1.294, 5.706, 21.903], [10.045, 9.842, 22.196], [1.295, 8.428, 21.71], [1.259, 3.15, 19.279], [7.737, 4.851, 18.084], [10.048, 8.474, 23.673], [3.043, 8.476, 23.666], [8.293, 1.931, 23.288], [3.042, 3.229, 23.658], [4.655, 9.933, 17.847], [6.158, 5.712, 17.327], [10.042, 3.227, 23.663], [4.793, 0.458, 21.899], [6.59, 9.544, 19.996], [7.257, 9.752, 17.087], [5.162, 7.064, 18.456], [1.096, 6.664, 18.794], [4.768, 8.72, 19.526], [3.569, 3.912, 16.299], [4.795, 5.71, 21.895], [1.106, 1.573, 17.972], [6.541, 3.228, 23.654], [4.19, 2.093, 17.182], [3.041, 9.844, 22.192], [6.236, 1.016, 16.989], [3.048, 6.034, 23.711], [9.56, 6.112, 15.821], [8.295, 0.454, 21.904], [2.957, 4.461, 20.087], [3.215, 2.865, 14.736], [3.005, 9.877, 19.958], [3.043, 0.788, 23.714], [1.695, 9.38, 17.839], [1.291, 0.456, 21.905], [4.791, 3.184, 21.7], [6.543, 9.845, 22.192], [8.751, 1.171, 18.782], [6.545, 6.034, 23.711], [10.356, 2.704, 14.776], [8.299, 3.179, 21.702], [8.296, 5.707, 21.9], [9.787, 1.844, 16.567], [4.813, 3.127, 19.596], [4.792, 1.934, 23.284], [4.796, 7.18, 23.29], [10.044, 6.032, 23.716], [10.045, 4.594, 22.188], [10.234, 10.206, 16.219], [1.295, 7.179, 23.294], [5.331, 4.804, 15.642], [6.546, 8.476, 23.663], [3.152, 7.451, 19.947], [4.794, 8.432, 21.708], [6.541, 0.787, 23.712], [1.331, 8.465, 19.637], [0.132, 1.98, 12.477], [5.459, 8.806, 15.638], [10.448, 5.01, 14.234], [9.024, 7.946, 18.127], [5.102, 8.924, 12.124], [1.331, 8.12, 15.606], [2.378, 0.169, 15.826], [8.73, 8.261, 15.93], [6.051, 6.149, 13.89], [3.058, 2.0, 19.611], [6.307, 2.034, 18.811], [9.874, 4.037, 12.18], [9.115, 8.73, 13.893], [5.286, 0.325, 15.245], [3.865, 7.832, 14.908], [3.582, 1.009, 14.417], [9.787, 5.726, 17.958], [10.156, 9.567, 20.056], [7.821, 1.905, 16.252], [6.23, 8.367, 13.832]]}, "structure_after_r2SCAN": {"cell_angstrom": [10.5, 10.5, 29.0], "elements": "O O O Si O O Si O O Si Si Si O O Si Si O Si O Si O Si Si Si O O Si O Si O O O Si Si O O Si O O Si O O Si O O O O O O O O O O Si O Si Si O O Si O O O O O O O O Si O O O O O O O Hf Hf Hf Hf Hf Hf O Hf O Hf O O O O Hf O Hf O O O Hf O O Hf O O O O O O Hf Hf O O O O Hf Hf O O O O O O O O O O Hf O O O O O Hf Hf Hf Hf O Hf O Hf O O O O O Hf Dy Sc Dy O Dy O O Dy Dy O O O O O O Sc Dy O O O", "tags": "10010000100000111011110111110010001010000100001011110011000110000111010121122221211111121222112222112211111121212121211121222121221122221212122111111111111111111111", "positions_angstrom": [[9.462, 0.949, 10.974], [1.394, 6.51, 7.539], [8.62, 4.161, 5.282], [1.279, 6.932, 11.055], [8.257, 10.079, 8.822], [5.277, 7.773, 5.754], [3.845, 8.242, 6.322], [9.301, 0.424, 6.72], [5.145, 8.365, 10.201], [4.896, 7.31, 9.032], [1.675, 0.043, 8.908], [8.517, 4.153, 8.41], [9.757, 8.275, 7.453], [2.667, 0.768, 7.87], [8.496, 10.307, 10.431], [6.576, 1.784, 11.295], [3.347, 10.085, 12.695], [6.628, 7.547, 6.608], [4.338, 5.92, 9.674], [2.14, 9.696, 11.734], [3.883, 2.162, 9.865], [1.077, 9.571, 15.798], [4.367, 3.67, 6.324], [2.544, 7.033, 14.992], [9.075, 8.883, 11.007], [2.23, 5.654, 11.246], [8.443, 4.211, 11.535], [0.19, 7.131, 12.284], [2.022, 5.938, 6.157], [6.277, 7.185, 8.174], [7.03, 0.21, 11.165], [3.202, 4.806, 6.19], [3.911, 0.792, 6.86], [8.727, 9.536, 7.371], [6.433, 2.4, 9.787], [3.847, 7.892, 7.926], [9.933, 8.64, 12.366], [3.892, 2.138, 5.902], [4.679, 3.568, 7.914], [0.535, 7.675, 8.26], [0.061, 2.708, 6.451], [7.599, 2.844, 11.957], [7.195, 4.681, 5.952], [7.486, 8.92, 6.54], [1.434, 8.998, 8.504], [0.747, 5.16, 5.44], [4.375, 4.411, 17.692], [3.81, 9.864, 6.079], [0.353, 7.017, 9.742], [5.123, 1.732, 12.091], [1.975, 5.637, 14.361], [2.384, 2.072, 12.086], [7.202, 4.192, 7.49], [10.064, 4.243, 6.101], [8.015, 5.321, 12.642], [3.887, 5.572, 11.196], [5.148, 2.332, 8.842], [7.341, 6.294, 5.891], [0.371, 0.977, 8.706], [3.776, 2.512, 11.434], [2.116, 0.111, 10.428], [2.702, 7.331, 5.567], [9.688, 4.899, 7.553], [8.979, 2.593, 8.526], [5.714, 4.137, 5.474], [2.335, 8.164, 11.235], [4.221, 4.06, 11.593], [8.29, 4.645, 9.953], [9.943, 1.676, 7.575], [4.73, 6.474, 12.25], [5.21, 1.019, 7.856], [0.676, 9.787, 12.457], [9.871, 0.785, 23.257], [3.192, 6.438, 16.378], [9.866, 4.211, 19.581], [1.122, 3.178, 21.241], [2.874, 4.596, 21.722], [1.122, 1.933, 22.829], [8.128, 7.178, 22.832], [2.875, 5.93, 18.32], [6.374, 4.597, 21.722], [8.103, 3.14, 18.94], [9.76, 3.375, 17.391], [8.205, 9.642, 18.656], [6.498, 7.036, 15.961], [2.809, 0.598, 17.578], [1.792, 4.284, 17.233], [8.133, 8.427, 21.25], [6.346, 4.215, 19.641], [1.124, 5.706, 21.442], [9.875, 9.842, 21.735], [1.125, 8.428, 21.249], [1.098, 3.153, 18.754], [7.7, 4.752, 17.643], [9.878, 8.474, 23.211], [2.873, 8.476, 23.205], [8.123, 1.931, 22.827], [2.872, 3.228, 23.197], [4.438, 9.717, 17.33], [6.0, 5.564, 17.182], [9.872, 3.227, 23.202], [4.623, 0.458, 21.438], [6.388, 9.557, 19.56], [7.118, 9.77, 16.769], [5.043, 6.897, 18.348], [0.935, 6.691, 18.338], [4.582, 8.667, 19.128], [3.415, 4.03, 15.784], [4.625, 5.71, 21.434], [0.966, 1.532, 17.494], [6.371, 3.227, 23.193], [4.029, 1.949, 16.451], [2.871, 9.844, 21.731], [6.168, 1.039, 16.49], [2.878, 6.033, 23.25], [9.336, 6.151, 15.375], [8.125, 0.454, 21.443], [2.77, 4.424, 19.648], [3.31, 3.004, 14.211], [2.848, 9.892, 19.482], [2.873, 0.788, 23.253], [1.533, 9.358, 17.355], [1.121, 0.456, 21.444], [4.621, 3.184, 21.238], [6.373, 9.845, 21.73], [8.586, 1.182, 18.358], [6.375, 6.034, 23.249], [10.343, 2.724, 14.488], [8.129, 3.178, 21.241], [8.126, 5.707, 21.438], [9.699, 1.798, 16.182], [4.653, 3.087, 19.186], [4.622, 1.933, 22.823], [4.626, 7.18, 22.828], [9.874, 6.032, 23.254], [9.875, 4.593, 21.726], [10.074, 10.173, 15.786], [1.125, 7.179, 22.833], [5.29, 4.75, 15.373], [6.376, 8.476, 23.202], [2.93, 7.465, 19.545], [4.624, 8.432, 21.246], [6.371, 0.787, 23.251], [1.159, 8.499, 19.169], [0.227, 1.903, 12.38], [5.27, 8.706, 15.547], [10.372, 5.073, 13.855], [8.864, 7.931, 17.748], [5.064, 8.74, 12.252], [1.275, 8.098, 15.121], [2.188, 0.178, 15.361], [8.409, 8.264, 15.54], [6.261, 6.007, 13.808], [2.939, 2.0, 19.005], [6.087, 2.008, 18.316], [10.018, 3.917, 11.894], [9.106, 8.777, 13.652], [5.292, 0.138, 14.84], [3.805, 7.868, 14.397], [3.618, 1.086, 14.209], [9.658, 5.743, 17.483], [10.003, 9.611, 19.61], [7.736, 1.902, 15.763], [6.436, 8.199, 13.833]]}, "notes_on_the_results": {"known_limit": "Where our DFT code holds a lanthanide's 4f shell in the core, it uses pslibrary's PAW files with an added f projector. That projector was set by agreement with VASP, so a repeat in VASP isn't wholly independent. "}, "run_times": ["melt and quench of 2 cells with the learned potential PET-MAD, 64 runs (164 atoms): 2,870 to 5,125 s each on 4 vCPUs (AMD EPYC).", "r²SCAN relaxation in our DFT code, 128 runs (164 atoms): 122 to 1,159 s each on 16 vCPUs (AMD EPYC, Intel Xeon).", "HSE06 single point in our DFT code, 4 runs (164 atoms): 461 to 818 s each on 16 vCPUs (AMD EPYC, Intel Xeon)."]}